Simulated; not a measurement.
{"formula": "Ba5Y8Zn4O21", "space_group": "I4/m", "property": "refractive index and optical absorption", "method": {"name": "r²SCAN by independent particles, moved to HSE06's gap, without excitons, local fields, phonons or spin–orbit coupling", "program": "dft", "known_error": "In our tests on 54 crystals with direct gaps over 1.2 eV, it missed the refractive index measured below the gap by 3% on average, while Abbe numbers were about a quarter too high, and absorption near the edge was often only half the measured."}, "notes": ["Coordinates of k are in the reciprocal axes of the conventional cell.", "The remaining notes are on the crystal's structure and ground state.", "The gap in r²SCAN is typically 20 to 30% too narrow, by our tests."], "values": {"refractive_index_at_long_wavelengths": 1.97, "electronic_permittivity": 3.89, "refractive_index_at_589_nm": 2.01, "refractive_index_at_589_nm_by_polarisation": {"across c": 2.01, "along c": 2.0}, "birefringence_at_long_wavelengths": 0.011, "birefringence_at_589_nm": 0.012, "abbe_number": 42, "onset_of_direct_absorption_at_1_per_μm_eV": 5.45, "onset_above_band_gap_eV": 0.55, "onset_of_direct_absorption_at_10_per_μm_eV": 5.98, "direct_absorption_at_589_nm_per_μm": 0, "efficiency_of_an_ideal_solar_cell_0.5_μm_thick_by_direct_absorption_percent": 0.0}, "structure": {"cell": {"a": 13.761, "c": 5.707}, "sites": [["Ba", "2a", 0, 0, 0], ["Ba", "8h", 0.1391, 0.4652, 0], ["Y", "8h", 0.1674, 0.7523, 0], ["Y", "8h", 0.3573, 0.5883, 0], ["Zn", "8h", 0.0408, 0.2511, 0], ["O", "2b", 0, 0, 0.5], ["O", "8h", 0.0367, 0.6283, 0], ["O", "16i", 0.0475, 0.8219, 0.2489], ["O", "16i", 0.1474, 0.2584, 0.2468]], "relaxed_in": "r²SCAN", "starting_structure": "a calculated one from the Materials Project"}, "ground_state": {"method": "r²SCAN", "program": "dft", "energy_above_hull_meV_per_atom": 0, "magnetic_order": "none"}, "notes_on_the_results": {"notes": ["Every transition is moved up by 1.05 eV, which makes the least direct gap 4.96 eV, as in HSE06. The band gap in HSE06 is 4.90 eV, and without phonons nothing is absorbed between the two.", "The transition across r²SCAN's least direct gap, at the zone-boundary point k = (0.5, 0.5, 0), is forbidden or nearly so: its Kane energy 2|p|²/m is under 0.01 eV. The first transition at that point whose mean Kane energy is 1 eV or more lies 1.35 eV higher.", "Direct absorption that is under 1 per μm, but can still matter in a thick piece, begins at the least direct gap of 4.96 eV.", "The polarisations' onsets lie close together: their spread, from where one reaches 1 per μm to where all do, is 0.06 eV.", "Up to 12 eV, the mean ε₂, smoothed by 0.1 eV, has a peak of 5.5 at 9.0 eV.", "The onsets share the error of HSE06's gap. In our tests on crystals other than halides to which it gave 4 to 6 eV, HSE06 missed 14 measured band gaps by 0.4 eV on average, nearly always too narrow, and 28 edges of absorption by as much, either way."]}, "run_times": {"this_property": ["HSE06 single point with band energies (38 atoms, 24 k-points, bands at 1 k-point): 40 s on 16 vCPUs (AMD EPYC).", "r²SCAN single point with independent-particle optics (38 atoms, 45 k-points, 336 bands, k·p interpolation between the k-points): 53 s on 16 vCPUs (AMD EPYC).", "r²SCAN single point with independent-particle optics (38 atoms, 45 k-points, 1 k-point for the optics, 131 empty bands): 22 s on 16 vCPUs (AMD EPYC).", "Together these used 31 vCPU-minutes."]}}